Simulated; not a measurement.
{"formula": "SrAm3V4O16", "space_group": "P-4m2", "property": "band gap", "method": {"name": "HSE06, without phonons or spin–orbit coupling", "program": "dft", "known_error": "In our tests HSE06 left no gap in two magnets that are measured to have one of about 1 eV or more."}, "notes": ["The calculation keeps the crystal's symmetry, so it could miss a gap that needs orbitals or charges to order, or atoms to pair.", "The remaining notes are on the crystal's structure and ground state.", "Nearly all the compounds of Am from which the hull is built are copies of like elements' compounds, so a missing competing phase is likelier than usual.", "A partly filled 5f shell has several states in r²SCAN, and a calculation can end in one that is up to 0.1 eV per atom above the lowest, with another gap and another ranking of the magnetic orders. In our tests against measurement, r²SCAN bound trivalent americium too weakly, by about 0.8 eV for each Am atom, and tetravalent by 0.4. So it can make americium divalent where it really isn't.", "r²SCAN puts the filled 5f levels of americium too high and the empty ones too low, which can close a gap, and then makes its magnetic order unreliable.", "Without a U, r²SCAN can turn an insulating oxide or halide with moments into a metal.", "r²SCAN can give a metal moments that are too large, or that the real one lacks, and can choose the wrong order."], "caution": "Some of these results are doubtful; see the notes after them.", "values": {"band_gap_eV": 0.0}, "structure": {"cell": {"a": 7.281, "c": 6.43}, "sites": [["Sr", "1a", 0, 0, 0], ["Am", "1c", 0.5, 0.5, 0.5], ["Am", "2g", 0, 0.5, 0.2488], ["V", "1b", 0.5, 0.5, 0], ["V", "1d", 0, 0, 0.5], ["V", "2g", 0, 0.5, 0.7462], ["O", "4j", 0.1883, 0, 0.6601], ["O", "4j", 0.3261, 0, 0.082], ["O", "4k", 0.1847, 0.5, 0.5743], ["O", "4k", 0.3186, 0.5, 0.1695]], "relaxed_in": "r²SCAN", "starting_structure": "a guess, made by putting other elements into another crystal's structure, with its cell estimated from like compounds, by learned potentials and a fit to DFT's volumes"}, "ground_state": {"method": "r²SCAN", "program": "dft", "energy_above_hull_meV_per_atom": 0, "band_gap_eV": 0.0, "band_gap_with_spin_orbit_eV": 0.0, "magnetic_order": "ferrimagnetic", "kind_of_order_is_decided_in_this_method": false}, "notes_on_the_results": {"notes": ["It isn't counted as a half-metal in HSE06: the minority spin has a gap of 2.64 eV, but the Fermi level lies at or beyond its lower edge.", "HSE06's state is the lower of two that were found with the d or f orbitals filled differently, by 1 meV per atom.", "The remaining notes are on the crystal's structure and ground state.", "The ground state's moments on americium are the spins alone, without the orbital moments that spin–orbit coupling brings. The real moments on americium, and their order, may be quite different, or they may vanish.", "The magnetic order is undecided, since the lowest states are too close to rank with confidence.", "In its magnetic order, a distortion strains the crystal by up to 0.3% and shifts atoms by up to 0.08 Å, which is averaged out in the structure that is given."]}, "run_times": {"this_property": ["HSE06 single point with band energies (24 atoms, 54 k-points, bands at 7 k-points, spin-polarised): 47 min on 16 vCPUs (Intel Xeon).", "HSE06 single point with band energies (24 atoms, 54 k-points, bands at 7 k-points, spin-polarised): 84 min on 32 vCPUs (Intel Xeon).", "PBEsol+U single point, 3 runs (24 atoms, 8 k-points, spin-polarised): 50 to 63 s each on 4 vCPUs (Intel Xeon), summing to 2.8 min.", "PBEsol+U search for the lowest filling of the orbitals (24 atoms, 8 k-points, spin-polarised, light settings): 8.7 min on 4 vCPUs (Intel Xeon).", "Together these used 58 vCPU-hours."]}}